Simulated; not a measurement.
{"property": "formation energy and charge levels of a defect in a 2D semiconductor or insulator", "host": "monolayer HfS₂ (1T)", "formula": "HfS2", "defect": "an interstitial of Mn inside the layer", "symbol": "Mn_i", "series": ["Interstitials in monolayer HfS₂, with what is put in changing", "Monolayers with Mn as an interstitial, with the host changing"], "method": "Plane-wave PAW DFT, on a free-standing monolayer that repeats only in its plane, with no symmetry and no vibrations. r²SCAN+rVV10 made 12 rough relaxations in a cell of 36 sites at one k-point, from different sites, and from the lowest neutral shapes among 120 relaxations in a learned potential. The search had no starts from the learned potential PET-MAD. In 3,051 other cases its starts gave a neutral form over 0.1 eV (4% of a typical gap) below the other first starts' in 1.0%, and such a form of another defect in 2.4%. That test covered only neutral states.", "no_result": "No interstitial was found, since from every start the neutral atom came out of the layer or displaced another. In the lowest of their ends: One Mn lies 0.74 Å beyond the sheet's outer plane of atoms, in line with a site of S on the sheet's far side along the normal, with 3 S at 2.24 and 2.29 (×2) Å and 3 Hf at 2.95, 2.97 and 3.22 Å.", "run_times": ["r²SCAN+rVV10 single point (36 atoms): 14 s on 4 vCPUs (AMD EPYC).", "r²SCAN+rVV10 rough relaxations of the search, up to eight in turn, in the DFT code, 2 runs (37 atoms): 715 to 823 s each on 4 vCPUs (AMD EPYC 9755).", "relaxations with a learned potential, and not DFT (37 atoms): 11 s on one shared H100."]}